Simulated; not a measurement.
{"film": "amorphous In–Ga–Zn oxide (In:Ga:Zn = 2:1:3)", "defect": "one added H", "method": "Plane-wave PAW DFT in VASP 6.6.1, with the potentials In_d, Ga_d_GW, Zn, O and H, at 450 eV, in a periodic amorphous cell of about 72 metal atoms, made self-consistent at the one k-point (¼, ¼, ¼). Each run begins with a rough one in PBEsol, which in a charged cell gives a BRMIX warning, as it starts from neutral atoms. Every run is a single point at a structure that r²SCAN relaxed in our DFT code, in a cell that a learned potential had quenched. A defect's structure is a minimum from a search about one site. It needn't be the lowest there, nor its charge the stable one. The cell has one defect for about 100 O, and a uniform background cancels any charge. Its O are matched to the perfect film's by the least movement, which also names any vacant site, and a distance from the defect is from the nearest of that site and its H. r²SCAN and LAK are meta-GGAs, and HSE06 is a screened hybrid. A shift is a core electron's binding energy, as XPS sees it, less its element's mean in the perfect cell. An initial-state shift has no hole, and is that of the depth of r²SCAN's 1s level, for the metals too. A shift with the hole comes from the cost in total energy of taking an electron from one atom's O 1s, In 3d, Ga 2p or Zn 2p shell and out of the cell, while the valence electrons relax, without spin, and the atoms and the other core electrons are held. That cost less the 1s level's depth is set against its mean over eight O, or two atoms of that metal, drawn at random from the perfect cell, and the difference is added to the initial-state shift. A defect's cell is aligned with the perfect one on the levels of the half of the atoms that lie furthest from the defect. The atoms described are any hydroxyl's O, the nearest metal to any H on metal and, where electrons are trapped, the nearby metal or pair of metals whose spheres gain most s electrons in r²SCAN. Beside an H, those must also match the metals that hold the electrons in our DFT code. If that leaves no O or no metal, the most changed one is added, which is that within 4 Å whose 1s level the defect moves most, up or down. In, Ga and Zn count as bonded to O within 2.65, 2.35 and 2.5 Å, and to H within 2.45, 2.2 and 2.25, and H to O within 1.3.", "film's_making": "The film is modelled by 7 cubic, periodic and stoichiometric cells of 162 atoms, with no surface and no hydrogen of their own. A learned potential cooled each from a melt, at 10 K/ps from 1,900 to 700 K, at no pressure. 3 more of this film's cells were dropped for beginning to crystallise. r²SCAN relaxed the cells to zero pressure, though a cube keeps a shear stress of about 1 GPa, and aged them: it put a vacancy (neutral, and +2) or a proton at each O, or a hydride beside each metal atom, relaxed, undid that and relaxed again, and kept any form that was over 0.04 eV lower with no O–O or metal–metal bond. A wider search can still find lower ones. A sputtered or ALD film isn't made so, and its structure may differ.", "known_errors": "An initial-state shift can have the wrong sign beside a defect: in our first 450 or so defects, r²SCAN's hole added 0.4 to 1.0 eV at a hydroxyl, and took 0.3 to 1.0 eV from a metal with trapped electrons, 0.2 ± 0.1 from a hydride's metal and 0.1 ± 0.2 from an O beside a vacancy. Beside a charged defect that was alone, with no free carriers, the shifts would be roughly 0.2 eV higher for each positive charge and lower for each negative one, which can be 100% of them, and that isn't added. The few drawn atoms leave the zero of the shifts with a hole unsure by about 0.04 eV, or 8% of a shift of 0.5 eV. In five defects' cells, a cutoff of 600 eV or four k-points moved r²SCAN's shifts by at most 0.01 eV, or 2% of their mean size. Between gases, such shifts were within about 5% of those of PySCF with all electrons, though each metal had only two or three gases. No larger cell was tried, and no second code has repeated a film.", "lab_check": "Against hydroxyls' measured O 1s shifts in eight crystalline hydroxides and oxyhydroxides, r²SCAN's were 14% (0.16 eV) off on average, mostly too small, which passes our bar of 25%. LAK's and HSE06's were 12% off. In amorphous InGaZnO₄, ZnGa₂O₄ and ZnAl₂O₄, seven separations of O 1s from a metal's line, less the same in that metal's own oxide, were 92% (0.23 eV) off in r²SCAN, which misses that bar, though the sources themselves scatter by 0.1 to 0.3 eV. The shifts of metal–metal bonds in GaSe and InSe had the right sign and were 33% too small, but are too few for a test. No shift at a vacancy or a hydride was checked.", "series": "XPS shifts: added H atoms in amorphous In–Ga–Zn oxide (In:Ga:Zn = 2:1:3)", "cell": {"name": "cell 5, site 106, from a later search", "atoms_with_no_defect": "In24 Ga12 Zn36 O90", "side_Å": 12.71, "film's_density_g/cm³": 6.06}, "charge": "+1", "hydrogen_is": "a hydroxyl", "atoms_within_4_Å_of_the_defect_or_described_below,_by_their_numbers_in_this_cell,_xyz_in_Å": "H 162: 0.00 0.00 0.00; O 147: 0.69 0.69 0.02; O 130: -1.77 -0.62 0.18; O 98: -0.16 -1.61 -1.68; Zn 44: 0.27 2.53 0.41; Ga 33: -2.21 0.44 1.58; In 18: 2.72 0.51 -0.49; In 0: -2.07 -0.47 -1.85; Ga 29: 1.16 -2.53 -0.69; O 155: 0.21 -2.87 0.90; O 79: -1.26 1.99 1.90; Ga 27: -1.57 -2.33 1.24; O 146: 2.77 -1.57 -0.63; O 158: -1.71 -0.96 2.66; Zn 69: 0.09 1.66 3.22; O 106: 2.40 2.66 -0.66; O 125: -2.36 1.48 -2.38; O 134: 1.30 2.88 2.17; O 107: 3.52 0.71 1.54; O 113: -0.12 3.79 -1.03; O 132: 2.76 0.19 -2.82", "about_this_form": ["The film doesn't go back once this defect is undone, so its changes include a lasting rearrangement."], "atoms": [{"line": "O 1s of atom 147", "is": "a hydroxyl's O", "neighbours_(and_how_many_O_each_metal_has)": "Zn at 1.93 Å (5 O), In at 2.10 Å (6 O); H at 0.973 Å", "from_the_defect_Å": 0.97, "in_the_perfect_film": "Ga at 1.89 Å (4 O), Zn at 2.07 Å (5 O), Zn at 2.09 Å (4 O), In at 2.20 Å (6 O)", "moved_from_there_Å": 0.54, "initial-state_shift_in_r²SCAN_eV": -0.22, "of_which_the_change_from_the_perfect_film_eV": -0.13, "shift_with_the_hole_eV": {"r²SCAN": 0.53, "LAK": 0.66, "HSE06": 0.51}}, {"line": "Zn 2p of atom 44", "is": "the most changed metal within 4 Å", "neighbours": "O at 1.93, 1.95, 2.08, 2.20 and 2.39 Å; nearest metal Zn at 2.95 Å", "from_the_defect_Å": 2.58, "in_the_perfect_film": "O at 1.94, 2.07, 2.13, 2.20 and 2.22 Å; nearest metal Zn at 2.64 Å", "moved_from_there_Å": 0.14, "initial-state_shift_in_r²SCAN_eV": -0.18, "of_which_the_change_from_the_perfect_film_eV": -0.32, "shift_with_the_hole_eV": {"r²SCAN": 0.0, "LAK": 0.02, "HSE06": 0.0}}], "other_atoms_within_4_Å": {"columns": "the atom (and its neighbours), its distance from the defect in Å, its initial-state shift in r²SCAN, and the change in that from the perfect film, in eV", "rows": ["O 130 (InGa2) 1.88 -0.52 -0.14", "O 98 (In2Ga) 2.33 -0.81 -0.41", "Ga 33 (4 O) 2.76 -0.43 -0.12", "In 18 (6 O) 2.81 -0.27 -0.22", "In 0 (5 O) 2.81 -0.42 0.08", "Ga 29 (5 O, was 4 O) 2.87 -0.05 0.06", "O 155 (InGa2) 3.01 -0.12 -0.22", "O 79 (GaZn3) 3.02 0.33 0.15", "Ga 27 (5 O) 3.07 -0.19 -0.08", "O 146 (In3Ga) 3.24 -0.17 -0.04", "O 158 (Ga2Zn) 3.30 -0.45 -0.18", "Zn 69 (4 O) 3.62 0.10 0.06", "O 106 (In2GaZn) 3.64 -0.37 -0.33", "O 125 (InZn2) 3.66 -0.67 -0.10", "O 134 (GaZn3) 3.84 0.30 0.17", "O 107 (InGaZn2) 3.90 0.10 -0.08", "O 113 (GaZn3) 3.93 -0.12 0.01", "O 132 (In3Zn) 3.95 0.35 -0.02"]}, "initial-state_shifts_in_r²SCAN_of_the_cell's_89_O_other_than_a_hydroxyl's": {"mean_change_from_the_perfect_film_of_the_12_within_4_Å_eV": -0.1, "greatest_eV": {"here": 0.7, "at_the_same_sites_in_the_perfect_film": 0.69}, "number_over_+0.8_eV": {"here": 0, "at_the_same_sites_in_the_perfect_film": 0}}, "rough_addition_to_the_shifts_beside_the_defect_if_it_were_alone,_with_no_background_or_free_carriers,_as_a_point_charge_in_the_film's_calculated_static_permittivity_eV": 0.18, "mean_seconds_for_one_hole_on_16_vCPUs,_with_the_last_two_starting_from_r²SCAN's_orbitals": {"the start in PBEsol": 302, "r²SCAN": 534, "LAK": 614, "HSE06": 3108}, "run_times": ["r²SCAN ground state, with core levels and field gradients, in VASP, 2 runs (162 to 163 atoms): 600 to 647 s each on 16 vCPUs (AMD EPYC).", "single points with a core hole in r²SCAN, then LAK, then HSE06, in VASP, 2 runs (163 atoms): 4,104 to 5,017 s each on 16 vCPUs (AMD EPYC).", "LAK ground state, with core levels and field gradients, in VASP (163 atoms): 927 s on 16 vCPUs (AMD EPYC).", "HSE06 ground state, with core levels and field gradients, in VASP (163 atoms): 3,792 s on 16 vCPUs (Intel Xeon)."]}